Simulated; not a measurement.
{"material": "amorphous Al₅₂B₂₅Si₂₃ oxide", "nominal_atomic_percent": {"Al": 19.89, "B": 9.56, "O": 61.76, "Si": 8.8}, "how_its_cells_were_made": "The learned potential PET-MAD-S 1.6 cooled 6 melts of about 102 atoms (starting temperature 3900 to 4300 K) at 110 to 120 K/ps, with its pressure corrected to DFT's, to 45% of their starting temperature, and then to 300 K in a few ps. VASP, in r²SCAN+rVV10 without spin, then relaxed each glass's atoms and volume at 0 K. Springs kept the hot anions from pairing. So fast a quench leaves more disorder than a real glass has, and the composition may really crystallise or unmix.", "cell": "Number 1 of 6. One cell's values scatter about the glass's.", "atoms_in_the_cell": {"Al": 20, "B": 10, "O": 63, "Si": 9}, "structure": {"method": "A learned potential's quench, last relaxed in r²SCAN+rVV10 by our DFT code.", "cubic_cell_side_angstrom": 11.04, "positions_angstrom": {"Al": [[0.02, 0.2, 5.33], [3.3, 10.98, 4.86], [7.02, 2.06, 2.65], [10.75, 9.07, 1.27], [0.86, 7.44, 2.98], [4.36, 2.34, 3.27], [5.69, 7.49, 1.32], [9.38, 11.0, 7.97], [5.6, 4.4, 4.42], [9.61, 3.5, 1.5], [7.05, 5.27, 2.02], [2.74, 8.22, 1.25], [4.99, 6.48, 9.43], [3.51, 5.36, 2.3], [4.69, 9.45, 10.19], [1.52, 0.29, 7.49], [8.16, 2.25, 7.5], [6.85, 8.49, 5.0], [9.04, 6.76, 1.04], [5.66, 6.54, 6.71]], "B": [[8.67, 11.04, 1.23], [7.84, 0.23, 5.45], [10.13, 8.51, 4.74], [8.53, 6.69, 5.42], [4.67, 8.9, 3.22], [9.05, 1.53, 10.37], [6.67, 3.38, 0.06], [3.03, 7.38, 7.28], [1.3, 3.65, 0.83], [9.28, 1.78, 3.95]], "O": [[1.31, 8.96, 2.01], [2.11, 1.57, 8.52], [9.17, 7.58, 10.56], [8.87, 5.08, 1.47], [3.63, 1.6, 10.76], [3.21, 1.32, 3.89], [8.84, 7.86, 4.69], [4.37, 10.85, 6.24], [4.18, 6.92, 7.92], [7.67, 0.63, 1.84], [2.95, 9.39, 10.78], [0.11, 4.8, 7.4], [9.0, 0.3, 10.93], [8.15, 1.2, 4.51], [5.35, 7.8, 10.57], [5.45, 10.73, 11.04], [5.08, 5.88, 1.67], [5.58, 8.38, 6.31], [9.46, 10.06, 1.78], [5.96, 2.64, 4.02], [7.27, 6.86, 5.87], [7.01, 4.47, 10.33], [8.97, 1.46, 8.94], [6.81, 3.53, 1.42], [8.1, 0.57, 6.81], [6.86, 3.27, 7.96], [9.21, 2.68, 11.03], [10.53, 1.45, 4.27], [1.29, 0.34, 10.69], [5.18, 1.6, 1.87], [6.95, 5.18, 3.7], [9.4, 5.73, 5.74], [2.45, 4.54, 0.94], [1.94, 6.59, 7.25], [5.89, 8.33, 3.51], [0.3, 3.77, 1.68], [6.17, 2.23, 10.58], [0.19, 7.75, 4.5], [2.61, 6.97, 0.06], [1.61, 9.9, 8.49], [5.06, 5.23, 5.81], [6.33, 5.96, 8.37], [4.02, 4.1, 3.37], [1.44, 5.28, 9.55], [3.09, 8.59, 6.68], [10.14, 9.81, 5.03], [4.77, 9.62, 8.51], [3.78, 9.56, 3.93], [9.43, 9.41, 8.59], [1.74, 0.02, 5.74], [2.43, 6.73, 2.66], [4.11, 5.12, 10.01], [7.27, 10.14, 5.15], [10.46, 7.39, 1.86], [10.8, 0.45, 7.12], [8.74, 5.07, 8.28], [1.33, 2.87, 10.77], [7.35, 7.01, 1.46], [10.89, 7.18, 8.59], [9.24, 3.17, 6.52], [8.88, 2.66, 2.93], [0.23, 9.02, 10.54], [4.37, 8.6, 1.84]], "Si": [[10.1, 8.27, 9.47], [0.84, 5.96, 8.21], [4.49, 9.44, 6.96], [2.67, 5.48, 10.57], [7.23, 4.63, 8.71], [9.61, 4.66, 6.95], [5.1, 1.22, 0.29], [1.58, 9.93, 10.07], [2.14, 1.64, 10.12]]}}, "density": {"method": "The volume that VASP's r²SCAN+rVV10 gave after the learned potential's quench.", "known_error": "It was 4% from the measured density (root mean square) in 45 oxide glasses and dense films.", "g_per_cm3": 2.35}, "thermal_conductivity": {"method": "Calculated by the harmonic theory of Allen and Feldman, in r²SCAN+rVV10 without spin, by our plane-wave PAW DFT code. That relaxed the cell's atoms again at its volume, to 0.003 eV/Å, and found its force constants by perturbation theory, at 500 eV and Γ. They were interpolated to 4×4×4 wavevectors, with the long-ranged forces of the Born charges. A mode's diffusivity sums its couplings to the others by the heat flux, and we gave that sum's delta function a Gaussian's standard deviation of 1.6 meV, which is four spacings of the lower half of the modes. The modes have Bose–Einstein statistics, and the structure is frozen at every temperature. Anharmonicity, the long free paths of sound waves, any electrons' heat and a film's interfaces are left out.", "known_error": "It usually reads low, and it failed its check on films. For about 55 bulk oxide glasses at room temperature, it gave a median 0.8 of the measured value, and 0.65 to 1.1 for eight in ten. About a quarter of those were measured as diffusivities, which we multiplied by our own heat capacities. For 19 oxide and nitride films the median was 0.8 too, but that range was 0.5 to 1.6, and it predicted the changes between one laboratory's films no better than assuming none. In–Zn and In–Ga–Zn oxides read 0.45 to 0.75, and no oxide of Hf or Zr could be checked. Other temperatures are nearly unchecked, and the cold values can be much lower still, as Si₃N₄'s was at 100 K.", "at_300_k_w_per_m_k": 0.853, "along_x_y_and_z_at_300_k_w_per_m_k": [0.871, 0.864, 0.824], "by_temperature_w_per_m_k": {"100 K": 0.402, "150 K": 0.575, "200 K": 0.698, "250 K": 0.787, "300 K": 0.853, "400 K": 0.94, "500 K": 0.993, "600 K": 1.03}}, "dielectric_response": {"method": "Perturbation theory in r²SCAN+rVV10 by our DFT code, on a shifted 2×2×2 mesh, with the ions' part from the harmonic modes at Γ. One soft mode can dominate that part in a cell.", "known_error": "These weren't themselves checked against measurements. In 356 oxide cells both constants were a median 2% above those of a method in VASP, whose static constant erred by about 25% against measured oxides. That one was 1.6 to 1.8 times too high for five of nine films with much La or Zr, and only 0.4 to 0.6 of the four highest measured constants, those of Nb₂O₅, SrTa₂O₆, LaLuO₃ and a bismuth borate.", "electronic_dielectric_constant": 2.32, "static_dielectric_constant": 4.95, "mean_born_charges_e": {"Al": 2.66, "B": 2.18, "O": -1.64, "Si": 3.12}}, "run_times": ["r²SCAN+rVV10 relaxation, perturbation theory with a field and Allen–Feldman sums in our DFT code (102 atoms): 290 s on 16 vCPUs (AMD EPYC)."]}